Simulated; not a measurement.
{"property": "capture of carriers at a defect's level", "host": "diamond", "formula": "C", "space_group": "Fd-3m", "defect": "As on a site of C next to O on a site of C", "symbol": "As_C–O_C", "level": "(+2/+1)", "series": ["Capture at the levels of As_C–O_C in diamond", "Capture at the (+2/+1) level of As_C in diamond, alone and with a neighbouring defect", "Capture at the (+2/+1) level of O_C in diamond, alone and with a neighbouring defect"], "method": "Every value is calculated by DFT, and not measured, in our plane-wave PAW DFT code. Each is under its method's name: the screened hybrid HSE06; DD-r²SCAN, which is r²SCAN with a share of 1/ε∞ = 0.173 of unscreened exact exchange; the middle-range hybrid HISS; or plain r²SCAN, whose gap is too narrow. The cell has 216 sites, on r²SCAN's lattice, with a shifted 2×2×2 k-mesh and smooth cutoffs centred on 510 eV (HSE06 and HISS) and 540 eV (DD-r²SCAN and r²SCAN). Each charge's start came from a search of many sites, shapes and spins in r²SCAN and HSE06, on an earlier build, or from further HSE06 relaxations that bettered it. HSE06 relaxed those starts. To find two states that a downhill path joins, one charge's structure is then given the other charge and relaxed. Each method relaxed both states at those spins, and followed each along the line through the minima, with closed shells kept unpolarised. Lower electronic states were searched for at both minima's structures, and not at the other points. The points take a looser SCF tolerance than the default, which moved a test's energy by under 0.2 meV. Where the carrier leaves its orbital on the defect, the difference of the two curves is extended as a straight line. Levels have Kumagai and Oba's correction (Phys. Rev. B 89, 195205), and count from that method's own band edges. Cross-sections follow Alkauskas, Yan and Van de Walle (Phys. Rev. B 90, 075202), on each method's anharmonic curves. All take HSE06's electron–phonon coupling with the bands within 26 meV of the edge, uncorrected for the cell's charge, and a point charge's Sommerfeld factor at HSE06's harmonic mean mass. That analysis is by our own code. There is no spin–orbit coupling, dispersion term, vibrational entropy or narrowing of the gap by vibrations.", "lab_check": {"result": "This kind missed most of the marks that were set before it was compared with measurements. Only its levels passed. The figures are HSE06's, mostly for Si, Ge and GaN, and no gate oxide or silicon nitride was checked.", "levels": "Passed in HSE06 and DD-r²SCAN, and missed in the other two. 55 of 57 were found, and missed by 0.13 eV on average (10% of the gap), and by up to 0.67. DD-r²SCAN's missed by 0.13, HISS's by 0.18 and r²SCAN's by 0.28. Differences within a host missed by 0.14 eV, which is 90% of their mean size, though those over 0.2 eV had the right sign in 93% of pairs. The only three in oxides (Ga₂O₃ and ZnO) were all about 0.4 eV too shallow (34 to 71% of their depth). HSE06's gaps of GaN and AlN are 8% too narrow, and the other hybrids' 5 to 16% too wide. Oxides' gaps may be further off.", "relaxation_energies": "Missed. 20 were too large by 0.17 eV on average (53% of the measured mean), as an offset and not a factor, and the other hybrids' were larger still. In GaN about 0.07 eV of that comes from how the measured ones are defined. Changes within a host were good to 28%, and those over 0.1 eV had the right sign in 96% of pairs. Ten phonon energies were 37% too low, largely as they leave out the ions beyond the cell.", "light": "Missed. All 16 energies were too low, by 0.45 eV on average (17%; DD-r²SCAN's missed by 12% and HISS's by 11%) and by up to 1.3 in ZnO, though changes over 0.2 eV within a host all had the right sign. Ten widths in GaN were within 11% on average, but their order was unreliable.", "cross_sections": "Missed badly. 30 of 44 got a value. The 16 that release under three times their relaxation energy were off by a median factor of 10, and by up to 10⁵. The other 14 were off by a median factor of about 6,000, and by up to 10¹⁰ or more, nearly all too low, as were all 7 at attractive centres.", "barriers": "Missed. The cross-sections' own had a value for only 11, which missed by 0.02 eV on average, or as much as their size. Of the 16 classical barriers on the curves, 8 were under 0.1 eV, and the rest were 0.12 to 2.3 eV. So a high barrier or a small cross-section here doesn't show that the real capture is slow."}, "known_error": "A random sample, of 69 levels of 25 defects, was repeated in HSE06 in a cell about twice as large, at one k-point. In gaps over 2 eV the levels moved by 0.3% of the gap on average, the relaxation energies by 1.5% of their mean and the barriers by 5% of theirs. In narrower gaps those were 1.3%, 7% and 27%, the last mostly in a few cases. Cross-sections typically moved under twofold, but at worst by over 10⁵ (in Ge). By the later, fuller set of those repeats, about one in nine distances between the minima, and one in seven Huang–Rhys factors, moved by 10% or more. Searching 26 crossings in all coordinates changed their barriers by about 20% of their mean, and lowered 5 by over 0.1 eV. In a small cell, VASP's HSE06 repeated 172 sums of the two relaxation energies to 0.3% of their mean in the wider gaps, and to 0.5% in the narrower. In one more it ended in another electronic state, and was 55% higher. A barrier that rests on an extended curve is rough. Searching 61 defects again, with three times the random moves, found a lower state at 7 of their 183 stable charges (4%).", "definitions": "Q is the mass-weighted distance along the straight line from the higher charge's minimum (x = 0) to the lower's (x = 1). A charge's relaxation energy is its energy at the other's structure above its own minimum. Its phonon energy is from the cell's curvature along Q about that minimum, and its Huang–Rhys factor counts the phonons in its relaxation. A barrier on the curves is the least classical energy at which the two states meet, with the carrier at its band's edge. Tunnelling or a crossing off the line can make a real activation energy far lower, and a repulsive centre's field adds to it. Marcus's is (released − λ)²/4λ, for the mean relaxation energy λ, where the two are within twofold. A capture is inverted if it releases more than the final charge's relaxation energy. Light's energies are vertical ones, between the level and that band's edge. They're given where they lie in the gap and both charges keep the carrier on the defect, and don't show that it glows. A width is at half height, for a Gaussian. It takes one vibration along the line for all those in the cell, and so is narrower than they would give wherever soft and stiff ones both take part. A cross-section is for direct capture by many phonons alone, into one final structure, and is the coefficient over √(3kT/m), with the density-of-states mass. It leaves out capture through excited or hydrogen-like states, other vibrations, Auger capture and light, so a real one can be far larger. The carrier is taken to be in its band, though many oxides trap holes by themselves. A host's atom between the sites, with an empty site beside it, has sometimes just swung aside by about 1 Å, with its bonds whole. A small v is a vacancy.", "notes_with_values_in_HSE06_unless_they_name_another_method": ["Some of these results are doubtful; see the notes after them."], "band_gap_eV": {"HSE06": 5.3, "DD-r²SCAN": 5.59, "HISS": 6.02, "r²SCAN": 4.36}, "level_above_valence_band_eV": {"HSE06": 0.43, "DD-r²SCAN": 0.68, "HISS": 0.9, "r²SCAN": 0.05}, "distance_between_the_minima_u½Å": {"HSE06": 3.12, "DD-r²SCAN": 3.16, "HISS": 3.25, "r²SCAN": 3.07}, "longest_move_of_an_atom_Å": {"HSE06": 0.3, "DD-r²SCAN": 0.3, "HISS": 0.31, "r²SCAN": 0.29}, "states": [{"charge": 2, "net_spin_μB": 1, "structure_in_HSE06": "One As lies on a 4-fold site of C, with 1 O at 1.74 Å and 3 C at 1.76 to 1.77 Å. One O lies 0.36 Å from a 4-fold site of C, with 2 C at 1.50 Å and 1 As at 1.74 Å. Those two atoms are 1.74 Å apart.", "relaxation_is_a_rough_one_from_an_extended_curve_in": "HSE06, DD-r²SCAN and r²SCAN", "relaxation_energy_eV": {"HSE06": 1.37, "DD-r²SCAN": 1.47, "HISS": 1.63, "r²SCAN": 1.23}, "phonon_energy_meV": {"HSE06": 37, "DD-r²SCAN": 38, "HISS": 40, "r²SCAN": 37}, "Huang_Rhys_factor": {"HSE06": 37.0, "DD-r²SCAN": 38.0, "HISS": 41.0, "r²SCAN": 33.0}}, {"charge": 1, "net_spin_μB": 0, "structure_in_HSE06": "One As lies 0.32 Å from a 4-fold site of C, with 1 O at 1.77 Å and 4 C at 1.78 to 2.19 Å. One O lies 0.63 Å from a 4-fold site of C, with 2 C at 1.42 Å and 1 As at 1.77 Å. Those two atoms are 1.77 Å apart.", "relaxation_energy_eV": {"HSE06": 1.12, "DD-r²SCAN": 1.16, "HISS": 1.31, "r²SCAN": 0.98}, "phonon_energy_meV": {"HSE06": 42, "DD-r²SCAN": 42, "HISS": 43, "r²SCAN": 41}, "Huang_Rhys_factor": {"HSE06": 27.0, "DD-r²SCAN": 27.0, "HISS": 30.0, "r²SCAN": 24.0}}], "electron_capture": {"reaction": "As_C–O_C(+2) + e⁻ → As_C–O_C(+1)", "centre": "attractive", "energy_released_eV": {"HSE06": 4.86, "DD-r²SCAN": 4.91, "HISS": 5.12, "r²SCAN": 4.31}, "barrier_on_the_curves_eV": {"HSE06": "not found, as the level stops moving", "DD-r²SCAN": "not found, as the level stops moving", "HISS": "not found, as the level stops moving", "r²SCAN": "not found, as the level stops moving"}, "Marcus's_barrier_eV": {"HSE06": "over 2.5", "DD-r²SCAN": 2.45, "HISS": 2.27, "r²SCAN": 2.33}, "emitted_light_eV": {"HSE06": 3.74, "DD-r²SCAN": 3.75, "HISS": 3.81, "r²SCAN": 3.33}, "its_width_at_0_K_eV": {"HSE06": 0.28, "DD-r²SCAN": 0.28, "HISS": 0.32, "r²SCAN": 0.24}, "no_cross_section": "The curves give none."}, "hole_capture": {"reaction": "As_C–O_C(+1) + h⁺ → As_C–O_C(+2)", "centre": "repulsive", "energy_released_eV": {"HSE06": 0.43, "DD-r²SCAN": 0.68, "HISS": 0.9, "r²SCAN": 0.05}, "Marcus's_barrier_eV": {"HSE06": 0.13, "DD-r²SCAN": 0.08, "HISS": 0.05, "r²SCAN": 0.25}, "absorbed_light_that_frees_the_carrier_eV": {"HSE06": 1.55, "DD-r²SCAN": 1.84, "HISS": 2.21, "r²SCAN": 1.03}, "direct_multiphonon_cross_section_at_300_K_cm²": {"HSE06": 8.8e-21, "DD-r²SCAN": 1.1e-19, "HISS": 2.7e-19, "r²SCAN": 4e-23}, "its_range_among_the_hybrids_in_decades": 1.5, "in_HSE06": {"coupling_eV_per_u½Å": 0.039, "coupling_taken_at": "As_C–O_C(+2)", "Sommerfeld_factor_at_300_K": 0.00097, "coefficient_at_300_K_cm³_per_s": 1.3e-13, "cross_section_cm²": {"150 K": 1.5e-23, "450 K": 1.5e-19}, "its_activation_energy_near_300_K_eV": 0.21}}, "agreement_between_methods": {"the_level_lies": {"in the gap's lower half": "HSE06, DD-r²SCAN, HISS and r²SCAN"}, "the_electron's_capture_is": {"inverted": "HSE06, DD-r²SCAN, HISS and r²SCAN"}, "the_hole's_capture_is": {"not inverted": "HSE06, DD-r²SCAN, HISS and r²SCAN"}, "range_of_λ_among_the_hybrids_as_percent_of_its_mean": 16}, "atoms_in_HSE06": {"orbital_that_takes_the_carrier": "By Löwdin's projections at x = 0.5 and one k-point, which can make like atoms differ, it has 45% on C6 (mostly p), 11% on As1 (mostly p) and 11% on O1 (mostly p), and 6% on the half of the atoms that is furthest from the defect.", "bonds_and_near_distances_that_change_most_Å_from_+2_to_+1": ["C6–As1 2.727 → 2.193", "C5–As1 1.772 → 1.905", "C8–C6 1.500 → 1.603", "C2–O1 1.498 → 1.415", "C1–O1 1.498 → 1.415", "C7–C1 1.561 → 1.598"], "columns": "atom | place at x = 0, in Å from the defect's middle | move to x = 1, in Å | moments at x = 0 and 1, in μB", "nearest_atoms": ["As1 | -0.43 0.63 -0.43 | 0.21 0.02 0.21 | 0.03 0.00", "O1 | 0.43 -0.63 0.43 | -0.03 -0.27 -0.03 | 0.09 0.00", "C1 | -0.51 -1.30 1.39 | 0.00 -0.07 -0.01 | 0.01 0.00", "C2 | 1.39 -1.30 -0.51 | -0.01 -0.07 0.00 | 0.01 0.00", "C3 | -1.43 1.63 0.62 | -0.01 0.02 -0.02 | 0.01 0.00", "C4 | 0.62 1.63 -1.43 | -0.02 0.02 -0.01 | 0.01 0.00", "C5 | -1.44 -0.41 -1.44 | 0.08 0.05 0.08 | 0.00 0.00", "C6 | 1.50 0.83 1.50 | -0.17 0.02 -0.17 | 0.49 0.00", "C7 | -1.32 -0.27 2.23 | 0.01 0.00 -0.02 | 0.00 0.00", "C8 | 2.24 -0.24 2.24 | -0.07 0.01 -0.07 | 0.03 0.00"]}, "curves_in_HSE06": {"columns": "x | Q in u½Å | the cell's energy in eV above its own minimum, of As_C–O_C(+2) | of As_C–O_C(+1). Brackets mark a point that the curve leaves out, as one charge's electrons are changing their state there or before it, and a dash one that wasn't obtained.", "points": ["-1.14 | -3.55 | 2.614 | 4.233", "-0.86 | -2.68 | 1.416 | 3.064", "-0.58 | -1.82 | 0.621 | 2.240", "-0.31 | -0.96 | 0.163 | 1.643", "0.00 | 0.00 | 0.000 | 1.120", "0.25 | 0.78 | 0.095 | 0.735", "0.50 | 1.56 | 0.365 | 0.382", "0.75 | 2.34 | 0.789 | 0.110", "1.00 | 3.12 | (1.308) | 0.000", "1.29 | 4.04 | (1.780) | 0.202", "1.49 | 4.66 | – | 0.635", "1.70 | 5.31 | – | 1.442", "1.90 | 5.92 | – | 2.654"]}, "host_crystal": {"primitive_cell_Å": ["0.0000 1.7799 -1.7799", "-1.7799 -1.7799 0.0000", "0.0000 1.7799 1.7799"], "supercell_matrix": [[-3, 0, 3], [-3, 0, -3], [-3, -6, -3]], "nearest_image_Å": 10.7, "means_over_directions_in_r²SCAN": {"optical_permittivity": 5.78, "static_permittivity": 5.78}, "masses_of_one_band_and_valley_in_HSE06": {"electron": {"density_of_states": 0.48, "harmonic_mean": 0.37}, "hole": {"density_of_states": 0.61, "harmonic_mean": 0.33}}}, "notes_on_the_results": {"notes_with_values_in_HSE06_unless_they_name_another_method": ["In the search for starts this pair at +2 lay above its separated parts at every Fermi level, so there it isn't bound, and would last only while they can't move.", "In HSE06, DD-r²SCAN, HISS and r²SCAN the level stops moving along the line before it reaches the conduction band. An excited state, which an extended curve may follow, or other motions could still take it there, so this doesn't show that electrons are captured slowly."]}, "run_times": ["HSE06 relaxation and search for lower electronic states in our DFT code, 3 runs (216 atoms): 33 to 42 s each on one H100.", "HSE06 in our DFT code: both charges' relaxations, the points of both curves, and the searches for lower electronic states (216 atoms): 261 s on one H100.", "HSE06 relaxation of the perfect supercell, and band edges in the primitive cell, in our DFT code (216 atoms): 13 s on one H100.", "HSE06 electron–phonon couplings with the band edges in our DFT code (216 atoms): 165 s on one H100.", "DD-r²SCAN in our DFT code: both charges' relaxations, the points of both curves, and the searches for lower electronic states (216 atoms): 309 s on one H100.", "DD-r²SCAN relaxation of the perfect supercell, and band edges in the primitive cell, in our DFT code (216 atoms): 15 s on one H100.", "HISS in our DFT code: both charges' relaxations, the points of both curves, and the searches for lower electronic states (216 atoms): 288 s on one H100.", "HISS relaxation of the perfect supercell, and band edges in the primitive cell, in our DFT code (216 atoms): 24 s on one H100.", "r²SCAN in our DFT code: both charges' relaxations, the points of both curves, and the searches for lower electronic states (216 atoms): 1,789 s on 32 vCPUs (AMD EPYC 9755).", "r²SCAN relaxation of the perfect supercell, and band edges in the primitive cell, in our DFT code (216 atoms): 38 s on 32 vCPUs (Intel Xeon)."]}